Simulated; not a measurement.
{"formula": "MgPd2PtO6", "space_group": "Cmmm", "property": "point defect", "of": {"defect": "F on O's site", "site": ["O", "4j", 0, 0.149, 0.5]}, "method": {"name": "r²SCAN supercell at one k-point, searched from several starting structures in PBEsol, corrected for its size, and set against HSE06's band edges", "program": "VASP 6.6.1, with our DFT code for the band edges and the permittivity, our DFT code for the search for higher spins, and pydefect 0.10.1 for the correction", "known_error": "Twenty donors' levels were 0.15 eV from measured ones on average, but the seven deeper than 0.1 eV were 0.4 off and the worst 1.4; formation energies were 0.5 eV off for Schottky and Frenkel pairs, nearly all in halides, and a like calculation of neutral oxygen vacancies was 0.8 eV off; those tests had no host whose gap r²SCAN closes."}, "notes": ["Only the nearest neighbours are listed, so longer bonds may be left out."], "caution": "Some of these results are doubtful; see the notes after them.", "values": {"host_band_gap_eV": 0.49, "stable_charges": [1, 0], "further_charges_may_be_stable": true, "transition_levels": [{"charges": "+1/0", "above_valence_band_eV": null, "below_conduction_band_eV": null}], "formation_energy_with_fermi_level_at_valence_band_top_eV": {"+1": 1.18, "0": null}, "formation_energy_with_fermi_level_in_mid_gap_eV": null, "growth_for_these_energies": {"chemical_potentials_from_elements_at_0_K_eV": {"F": -3.01, "O": -0.51}, "in_equilibrium_with": ["the phases into which the crystal would decompose, in its place", "solid MgPd₃O₆ (structure by analogy)", "solid MgF₂ from the Materials Project", "solid PdO from the Materials Project", "solid Mg₆PdO₈ (structure by analogy)"]}, "unpaired_electrons": {"+1": 0, "0": 1}}, "structure": {"cell": {"a": 7.094, "b": 9.887, "c": 3.153}, "sites": [["Mg", "2a", 0, 0, 0], ["Pd", "4f", 0.25, 0.25, 0.5], ["Pt", "2b", 0.5, 0, 0], ["O", "4j", 0, 0.149, 0.5], ["O", "8p", 0.2101, 0.3737, 0]], "relaxed_in": "r²SCAN", "starting_structure": "a calculated one from the Open Quantum Materials Database"}, "ground_state": {"method": "r²SCAN", "program": "our DFT code", "energy_above_hull_meV_per_atom": 39, "magnetic_order": "none"}, "notes_on_the_results": {"notes": ["Charges from +1 to −1 were calculated, in a supercell of 80 atoms whose images lie 9.5 Å apart. There, at one mean-value k-point, away from Γ, VASP relaxed twelve defect structures with PBEsol, and then, with r²SCAN, the best at each charge that the defect held. A relaxation stops, often at its first step in the second functional, once it is predicted to gain under 4 meV more in the first or 8 meV in the second, and that gain is counted. One that runs out of steps may have up to 50 meV left. The size correction (after Kumagai and Oba) uses a static permittivity of 18 to 28 by axis, from our DFT code's perturbation theory with r²SCAN. That functional gives this crystal a direct gap of only 0.07 eV, so the permittivity is a rough one, from a coarse k-mesh that avoids the points of high symmetry. Of two sites it is on the one that is lowest at a charge of +1, by 1.06 eV in PBEsol. Its other charges were started only there, and on another site its levels may differ.", "Aligned by the mean electrostatic potential, HSE06's valence-band top lies 0.32 eV below r²SCAN's, and its conduction-band bottom 0.16 eV above r²SCAN's, whose gap is 0.01 eV with the supercell's settings. Since its bands meet or nearly do, r²SCAN's edges needn't be the same states as HSE06's, so whatever rests on them is rough. Spin–orbit coupling is left out, and may narrow that gap by up to a few tenths of an eV. Unless it is said below, a deep level stays put while those edges move, so its depth changes by that edge's shift.", "It isn't known whether the defect can turn negative.", "At a charge of +1, it has 2 Pd at 2.16 Å, 2 Mg at 2.23 Å and 4 O at 2.61 Å, where O had 2 Pd at 2.04 Å, 2 Mg at 2.16 Å and 4 O at 2.60 Å. At a charge of 0 the defect has the localised electron. 40% of its orbital is on one Pd, with 15% on one O nearby. The Pd's 5 bonds to O, of 1.97 to 2.02 Å, change by between −0.01 and +0.12 Å, and its bond to F, of 2.16 Å, lengthens by 0.19 Å.", "By these energies the crystal can't form from O₂ at 1000 K and 1 bar (−1.10 eV for O), so, of the growths that its competing phases allow, the one that needs the least of that gas is taken, whether or not it is the best. These energies put the crystal 39 meV per atom above its competing phases of other formulas, so it is taken as level with them, which narrows the chemical potentials' range or fixes them.", "Where a closed shell's last filled and first empty orbitals lay close in energy and were at least partly localised, our DFT code relaxed it in r²SCAN both without spin and as a triplet. For the charge of −1, where they lay 0.07 eV apart, the triplet was then relaxed in VASP too, and there it lies 0.44 eV lower than the closed shell once the spread carriers have moved with the band edges (0.28 eV lower before), and so takes its place. No state with opposed spins and no net moment was sought.", "The following capture's numbers are only for information, and aren't settled, since the energy of one of its two charges isn't. At a charge of 0 the defect can capture a hole from the valence-band top, which frees 0.24 eV. The atoms then move, by 1.4 amu^½ Å in mass-weighted distance, and give 0.21 eV to phonons, so the emission peaks at 0.02 eV. By the forces that set off that motion, the phonons' mean energy is 44 meV, and so the Huang–Rhys factor is 4.8. That makes the band 0.23 eV wide at half its height in the cold, and 0.27 eV at 300 K. The two states' parabolas cross 0.00 eV up, which is the classical barrier to capture without light. Any error in HSE06's gap passes into these energies.", "At a charge of −1 the extra electrons spread widely from each of the search's usual starting structures that settled in PBEsol, whose conduction band lies too low. So four distorted starting structures were relaxed again at a k-point where that band lies 0.21 eV higher. None gave a settled structure with those electrons localised in the gap. The triplet at that charge comes from a separate test. A DX centre isn't ruled out.", "These further numbers aren't settled. A state at a charge of −1 isn't counted, since this method can't put a further, loosely held electron on the same footing as the trapped first one. If it is counted, then by r²SCAN's own states, at +1, 0 and −1, without the trapped one, (0/−1) lies 0.14 eV below the conduction-band bottom. A carrier in a wide orbital is counted from its band edge there, and moves with it from r²SCAN to HSE06. The energy of so spread an electron depends on the cell. At its one k-point, the perfect crystal's lowest empty level lies 0.16 eV above the conduction-band bottom.", "At a charge of 0 the electron is loosely trapped. In our tests such ones came out up to 1.1 eV deeper than in HSE06, so that charge's energy and levels aren't settled.", "These numbers aren't settled, and are only for information. With the Fermi level at the valence-band top, the formation energy came out at 1.42 eV at a charge of 0. A localised carrier's energy is from an orbital of the distorted cell without it, and moves with its band edge from r²SCAN to HSE06. Counted from the valence-band top, the runs put the level (+1/0) at 0.24 eV. In mid-gap the formation energy came out at 1.42 eV.", "The remaining notes are on the crystal's structure and ground state.", "In r²SCAN, a gap as narrow as this crystal's is often half the real one, or less.", "Spin–orbit coupling takes the ground state's density of states at the Fermi level from 0.00 to 0.06 per eV per atom."]}, "run_times": {"this_property": ["Our DFT code, r²SCAN single point, 2 runs (10 atoms): 8 s (105 k-points) and 12 s (360 k-points) on 4 vCPUs (AMD EPYC).", "Our DFT code, HSE06 single point with band energies, 2 runs (10 atoms, 150 k-points, bands at 4 k-points): 76 to 77 s each on 16 vCPUs (AMD EPYC).", "Our DFT code, HSE06 single point (10 atoms, 150 k-points): 38 s on 16 vCPUs (AMD EPYC).", "Our DFT code, r²SCAN single point with band energies (10 atoms, 189 k-points, bands at 4 k-points): 9 s on 4 vCPUs (AMD EPYC).", "Our DFT code, r²SCAN DFPT permittivity and Born charges with their ground state (10 atoms, 105 k-points): 1.7 min on 16 vCPUs (AMD EPYC).", "Our DFT code, r²SCAN DFPT Γ-point phonons with their ground state (10 atoms, 105 k-points): 9.4 min on 16 vCPUs (AMD EPYC).", "pydefect, finite-size charge corrections, 16 runs: 2 to 3 s each on 4 vCPUs, summing to 35 s.", "Our DFT code, r²SCAN relaxation of a supercell's atoms, to compare its spins, 2 runs (80 atoms, 1 k-point): 82 s (2 steps) and 7.5 min (spin-polarised, 6 steps) on 4 vCPUs (Intel Xeon).", "Its runs, timed or not, include those on the perfect crystal, and any on an element, but not those behind its hull of competing phases."]}}